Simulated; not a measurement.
{"formula": "Cs3La2AcS6", "space_group": "C2/m", "property": "effective masses", "method": {"name": "r²SCAN+rVV10 without spin–orbit coupling or phonons, as the bare bands' conductivity masses, averaged over each edge's carriers at 300 K", "program": "The DFT code and BoltzTraP2 26.3.1", "known_error": "In our tests against HSE06 with spin–orbit coupling, r²SCAN's mean masses were 8% off for the electrons of 12 semiconductors and 13% off for the holes of nine, which were mostly too light."}, "notes": ["A carrier's mass is the harmonic mean over directions.", "The distance to the next band is the least at one k-point, among the states within 0.1 eV of the edge.", "Spin–orbit coupling on its heavy atoms can change the masses markedly.", "Coordinates of k are in the reciprocal axes of the conventional cell.", "The remaining notes are on the crystal's structure and ground state.", "The gap in r²SCAN+rVV10 is typically 20 to 30% too narrow, by our tests."], "caution": "Some of these results are doubtful; see the notes after them.", "values": {"electron_mass_mₑ": 0.57, "electron_masses_by_direction_mₑ": {"at 8° from the normal to the ab plane": 0.61, "across that direction": 0.56}, "electron_density_of_states_mass_mₑ": 1.3, "effective_density_of_conduction_states_at_300_K_per_cm3": 3.8e+19, "conduction_bottom_at": "zone-boundary point k = (0, 1, 0)", "distance_to_the_next_conduction_band_eV": 0.39, "hole_mass_mₑ": 1.8, "hole_masses_by_direction_mₑ": {"at 6° from a": 1.6, "along b": 1.7, "at 6° from the normal to the ab plane": 2.3}, "hole_density_of_states_mass_mₑ": 6.2, "effective_density_of_valence_states_at_300_K_per_cm3": 3.9e+20, "valence_top_at": "near k = (0.53, 0.01, −0.53)", "distance_to_the_next_valence_band_eV": 0.0}, "structure": {"cell": {"a": 7.547, "b": 13.071, "c": 8.425, "beta": 107.39}, "sites": [["Cs", "2a", 0, 0, 0], ["Cs", "4g", 0, 0.3345, 0], ["La", "4h", 0, 0.1668, 0.5], ["Ac", "2d", 0, 0.5, 0.5], ["S", "4i", 0.2227, 0, 0.6907], ["S", "8j", 0.2343, 0.3296, 0.6914]], "relaxed_in": "r²SCAN+rVV10", "starting_structure": "a calculated one from the Alexandria database"}, "ground_state": {"method": "r²SCAN+rVV10", "program": "dft", "energy_above_hull_meV_per_atom": 4, "magnetic_order": "none"}, "notes_on_the_results": {"notes": ["HSE06 puts the valence top at Γ, so the holes' masses may differ from these.", "With spin–orbit coupling the valence top is at Γ, so the holes' masses may differ from these."]}, "run_times": {"this_property": ["r²SCAN+rVV10 single point with band energies, 6 runs (12 atoms, 3×3×3 k-mesh): from 9 s (bands at 55 k-points) to 83 s (bands at 320 k-points) on 16 vCPUs, summing to 5.0 min.", "r²SCAN+rVV10 single point with band energies (12 atoms, 3×3×3 k-mesh, bands at 1 k-point): 31 s on 4 vCPUs (Intel Xeon).", "BoltzTraP2, band interpolation and Boltzmann transport (12 atoms, 10 bands, 688 irreducible k-points): 41 s on 4 vCPUs (AMD EPYC).", "Together these used 85 vCPU-minutes."]}}